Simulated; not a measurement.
{"formula": "Ir3Si4", "space_group": "Pnma", "property": "dilute substitutional solute", "of": {"solute": "La"}, "method": {"name": "r²SCAN supercell, relaxed in a fixed cell and corrected for its strain", "program": "dft", "known_error": "In pure non-magnetic metals, plain r²SCAN missed 22 measured heats of solution by 0.13 eV on average and up to 0.5, 32 changes of volume by 0.6 Å³ and up to 3.8, with transition metals' the worst, and 18 bindings with a vacancy by 0.07 eV and up to 0.2, and all three heats at saturation were 0.3 to 0.7 eV too high; no compound was checked."}, "notes": ["One atom of La took the place of one of Si or Ir in a supercell of 112 atoms that repeats every 9.4 Å, and the atoms were relaxed in the fixed cell. Each of seven unlike sites was calculated.", "An element's sites are numbered in the order in which the structure lists them.", "The values leave out spin–orbit coupling."], "structure": {"cell": {"a": 18.9, "b": 3.7, "c": 5.809}, "sites": [["Ir", "4c", 0.0314, 0.25, 0.1964], ["Ir", "4c", 0.1763, 0.25, 0.0012], ["Ir", "4c", 0.3262, 0.25, 0.107], ["Si", "4c", 0.1436, 0.25, 0.3884], ["Si", "4c", 0.27, 0.25, 0.7175], ["Si", "4c", 0.4092, 0.25, 0.4226], ["Si", "4c", 0.4503, 0.25, 0.9738]], "relaxed_in": "r²SCAN", "starting_structure": "a calculated one from the Materials Project"}, "values": {"replaces": "Si", "site": ["Si", "4c", 0.4092, 0.25, 0.4226], "heat_of_solution_from_its_element_eV": 1.76, "chemical_potential_of_the_replaced_atom_for_that_heat_from_its_element_eV": -0.45, "heat_of_solution_at_saturation_eV": 4.38, "change_of_volume_Å3_per_solute_atom": 19.3}, "ground_state": {"method": "r²SCAN", "program": "dft", "energy_above_hull_meV_per_atom": 0, "magnetic_order": "none"}, "notes_on_the_results": {"notes": ["Its heat of solution on Si3 is 1.76 eV, counted from double hcp La (space group P6_3/mmc). That is for the growth of the host that favours the solute most, with a chemical potential, counted from the element at 0 K, of −0.45 eV for Si, in equilibrium with solid Ir₄Si₅ from the Materials Project. The heat would be 1.77 eV on Si4, 2.10 eV on Ir1, 3.09 eV on Si2, 3.14 eV on Ir3, 4.04 eV on Si1 and 4.63 eV on Ir2, in the growth that favours each. So those differences needn't be site preferences. The La prefers the site of Si3 to that of Ir1 by 0.43 eV where the host is grown poorest in Si, and the site of Si3 to that of Ir1 by 0.27 eV where it is poorest in Ir. At saturation the heat on Si3 is 4.38 eV, with chemical potentials, counted from the elements at 0 K, of −2.62 eV for La and −0.45 eV for Si, in equilibrium with solid Ir₄Si₅ from the Materials Project and solid LaIr₂Si₂ from the Materials Project. The higher the heat at saturation, the less dissolves.", "With the La on Si3, relaxing moves the nearest atoms: 6 Ir by 0.10 to 0.39 Å outwards; 1 Si by 0.25 Å outwards. The La ends 0.36 Å off the site, and as nearest neighbours has 6 Ir at 2.62 to 2.87 Å and 2 Si at 3.11 Å. By the cell's stress and the host's bulk modulus, each atom of La would swell the crystal by 19.3 Å³, or 133% of a mean atom's volume. For the fixed cell's strain, 0.11 eV has been taken off its energy there. For a large misfit, larger cells changed the heats by up to 0.2 eV in our three tests, and may change them by more. This state has no moments, and no run started with one on the solute.", "On Si4 the La would change the volume by +20.1 Å³, ends 0.70 Å off the site, and has 4 Ir at 2.67 to 3.05 Å and 5 Si at 2.85 to 2.99 Å. On Ir1 it would change the volume by +17.7 Å³, and has 7 Si at 2.64 to 2.91 Å and 2 Ir at 3.11 Å. On Si2 it would change the volume by +18.8 Å³, and has 6 Ir at 2.66 to 2.96 Å and 6 Si at 2.82 to 3.15 Å. On Ir3 it would change the volume by +23.2 Å³, ends 0.97 Å off the site, and has 2 Ir at 2.76 Å and 7 Si at 2.81 to 3.20 Å.", "No site between the atoms was calculated. Each cell was relaxed again after the La had been pushed 0.3 Å off its place, so that no symmetry could hold it. That lowered the cell's energy by 0.05 eV for the lone La on Ir3 and 0.07 eV for the lone La on Ir2, and the results above are for those forms. A lower form may still have been missed. Zero-point motion and the entropy of vibrations are left out."]}, "run_times": {"this_property": ["Choice of a supercell, 2 runs: 2 to 3 s each on 16 vCPUs (AMD EPYC).", "r²SCAN single point (28 atoms, 432 k-points): 32 s on 16 vCPUs (AMD EPYC).", "r²SCAN single point, 20 runs: from 31 s (28 atoms, 432 k-points) to 9.7 min (112 atoms, 108 k-points) on 16 vCPUs (AMD EPYC), summing to 82 min.", "r²SCAN relaxation in a fixed cell, 23 runs (112 atoms, 16 k-points): from 87 s (5 steps) to 5.1 min (11 steps) on 16 vCPUs (AMD EPYC), summing to 60 min.", "Together these used 38 vCPU-hours.", "Its runs, timed or not, include those on the perfect crystal, but not any shared ones behind its elements' energies and its competing phases."]}}